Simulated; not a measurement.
{"case": "C in place of Si at the interface of SiO₂ on Si(001), rough model", "method": "The results below are calculated by density functional theory, and not measured. Each follows the name of its functional. The learned potential PET-MAD relaxed 282 starting structures. From its lowest, r²SCAN in our DFT code (PAW, 500 eV, Gaussian smearing of 0.1 eV) relaxed 17 to 0.02 eV/Å on a shifted 3×3 k-mesh, and gave the listed sites' values on 6×6. The slab has a dipole correction. Its two ends are held, at the distance that PET-MAD's relaxation or else the clean cell gave, unless r²SCAN's stress across it was over 0.3 GPa and so reset that. HSE06, also in our DFT code, ran on the whole cell at r²SCAN's structures. Its value is its difference from r²SCAN on 3×3, added to r²SCAN's. Taking that on 2×2 instead moves the energies and shifts that are given by up to 0.01 eV. For the lower density, only each region's lowest site, and any undistorted rival of a distorted one, were relaxed again by r²SCAN in a wider cell, with spin where they had it and values on 2×2. The meshes leave a change of under about 0.03 eV between the densities unresolved. A site has spin only where a moment is given. Nothing has spin–orbit coupling.", "check_against_measurements": "This method failed its check against measurements: at Si/SiO₂, r²SCAN missed six segregation energies from silicon's interior by 0.46 eV (root mean square), binding all five donors and acceptors 0.4 to 0.5 eV too weakly, and HSE06 did no better. Four energies that involve the oxide's interior put the dopant 2.5 to 4.6 eV too high there, and five potential steps missed measured changes in the band offset, mostly at unknown densities of dopant, by 1.06 eV, against 0.64 eV for guessing no change. No measurement tested the offsets themselves, which site is lowest, or any interface but SiO₂ on Si and on SiC.", "numerical_checks": "In 13 cases at insulators, r²SCAN single points in VASP came within 0.06 eV of our DFT code's for one segregation energy each and any shift, and a finer k-mesh moved those by up to 0.03 eV. A longer search found one lower site for that energy, of N by 0.18 eV, and a form of Se in Si that only a dense sheet can take.", "limits": "This is one ordered interface at 0 K, with one dopant atom in each cell. It has no steps, dislocations, vacancies, clusters or second phases, which can dominate a real sample, and nothing tests whether so much of the dopant would dissolve.", "interface": "Calculated figures here are r²SCAN's, unless another method is named. The slab has 30 Å of Si(001), at r²SCAN's lattice constant (a = 5.444 Å), under 14 Å of SiO₂. The oxide is one small network of SiO₄ tetrahedra, of about 2.2 g/cm³ on average, which stands in for the glass but repeats with the cell. The middle of its widest cage is about 3.2 Å from the nearest atom. No bond dangles, and hydrogen closes both outer faces. The cell has five Si atoms that bond both to O and to the semiconductor, with which they are counted. They lie over 3.6 Å of height, and of them one has one O neighbour, one has two O neighbours and three have three O neighbours. Three O atoms each bridge two of them. It is from 256 networks that were annealed by switching bonds under a model of springs. Of the denser ones with this bonding, the learned potential PET-MAD picked and annealed four of low energy, and r²SCAN's energies chose among those. It is metastable, as PET-MAD puts a network with another bonding at least 1 eV a cell lower. A real interface has many local structures, and this is only one. It was relaxed in r²SCAN with its top free, and its outer atoms at both ends are held from then on. Two dozen coolings of 3 ps with PET-MAD, which began at 700 to 1900 K, all returned to it.", "definitions": "The segregation energy is that of the cell with C on the lowest site found at the interface, less that with it on the lowest found in one side's interior, both in place of Si. It is negative where the dopant prefers the interface, which reaches from about 4.1 Å under the boundary to 3.4 Å over it. The boundary is the height at which Si, below, meets SiO₂. The energies in sites count from that lowest site at the interface. Every cell is neutral and has one dopant, so in an interior too the dopants form a sheet. Its carriers can pass to the other side, 1 to 2 nm away, so that reference isn't a bulk crystal's at a set Fermi level. The shift, or potential step, is the rise that the dopant gives to the bands of SiO₂ against those of Si, from the electrostatic potential at each side's deep atoms. C was also tried in place of O or as an interstitial, with DFT only where the potential put that near the lowest. Sites that replace different atoms are compared at the chemical potentials that the crystals Si and SiO₂ set, which is the oxygen-poor limit, with silica or germania in the quartz form.", "warnings": ["Some of these results are doubtful; see the notes after them."], "dopant_density_in_1e14_per_cm2": 1.69, "segregation_energy_eV": {"from the interior of Si": {"r2SCAN": -0.84, "HSE06": -0.8}, "from the interior of SiO₂": {"r2SCAN": null, "HSE06": null}}, "potential_step_eV": {"r2SCAN": -0.05, "HSE06": -0.05}, "lowest_site_at_the_interface": {"relaxed_in": "r2SCAN", "place": "the second atomic layer of Si", "sort": "in place of Si", "height_over_the_boundary_A": -0.9, "neighbours": "4 Si at 1.93 to 2.05 Å", "replaces_atom": 97}, "partition_energy_eV": {"inside SiO₂ less inside Si": {"r2SCAN": null, "HSE06": null}}, "at_a_lower_density_in_r2SCAN": {"dopant_density_in_1e14_per_cm2": 0.42, "segregation_energy_eV": {"from the interior of Si": -0.68, "from the interior of SiO₂": null}, "potential_step_eV": -0.02, "neighbours_at_the_interface": "4 Si at 1.94 to 2.05 Å"}, "sites": [{"relaxed_in": "r2SCAN", "place": "the interior of Si", "sort": "in place of Si", "height_over_the_boundary_A": -13.3, "neighbours": "4 Si at 2.02 to 2.03 Å", "replaces_atom": 37, "counts_as_the_interface": false, "energy_eV": {"r2SCAN": 0.84, "HSE06": 0.8}}, {"relaxed_in": "r2SCAN", "place": "the sixth atomic layer of Si", "sort": "in place of Si", "height_over_the_boundary_A": -7.9, "neighbours": "4 Si at 2.00 to 2.03 Å", "replaces_atom": 23, "counts_as_the_interface": false, "energy_eV": {"r2SCAN": 0.74}}, {"relaxed_in": "r2SCAN", "place": "the third atomic layer of Si", "sort": "in place of Si", "height_over_the_boundary_A": -3.9, "neighbours": "4 Si at 1.99 to 2.02 Å", "replaces_atom": 9, "counts_as_the_interface": true, "energy_eV": {"r2SCAN": 0.52}, "potential_step_eV": {"r2SCAN": 0.0}}, {"relaxed_in": "r2SCAN", "place": "the second atomic layer of Si", "sort": "in place of Si", "height_over_the_boundary_A": -2.6, "neighbours": "4 Si at 1.96 to 2.07 Å", "replaces_atom": 6, "counts_as_the_interface": true, "energy_eV": {"r2SCAN": 0.38}, "potential_step_eV": {"r2SCAN": 0.07}}, {"relaxed_in": "r2SCAN", "place": "the first atomic layer of Si", "sort": "in place of Si", "height_over_the_boundary_A": -2.5, "neighbours": "1 O at 1.43 Å and 3 Si at 2.08 to 2.16 Å", "replaces_atom": 8, "counts_as_the_interface": true, "energy_eV": {"r2SCAN": 2.86}, "potential_step_eV": {"r2SCAN": 0.01}}, {"relaxed_in": "r2SCAN", "place": "the second atomic layer of Si", "sort": "in place of Si", "height_over_the_boundary_A": -2.5, "neighbours": "4 Si at 1.94 to 2.05 Å", "replaces_atom": 5, "counts_as_the_interface": true, "energy_eV": {"r2SCAN": 0.26}, "potential_step_eV": {"r2SCAN": 0.0}}, {"relaxed_in": "r2SCAN", "place": "the second atomic layer of Si", "sort": "in place of Si", "height_over_the_boundary_A": -0.9, "neighbours": "4 Si at 1.93 to 2.05 Å", "replaces_atom": 97, "counts_as_the_interface": true, "energy_eV": {"r2SCAN": 0.0, "HSE06": 0.0}, "potential_step_eV": {"r2SCAN": -0.05, "HSE06": -0.05}}, {"relaxed_in": "r2SCAN", "place": "the interior of SiO₂", "sort": "as an interstitial", "height_over_the_boundary_A": 6.9, "neighbours": "1 O at 1.24 Å and 2 Si at 1.91 Å", "largest_move_of_another_atom_A": 1.9, "counts_as_the_interface": false, "energy_eV": {"r2SCAN": 4.05}, "raises_the_upper_ends_levels_against_the_lowers_by_eV": {"r2SCAN": -0.11}}, {"relaxed_in": "r2SCAN", "place": "the interior of SiO₂", "sort": "in place of Si", "height_over_the_boundary_A": 7.6, "neighbours": "4 O at 1.37 to 1.41 Å", "replaces_atom": 100, "counts_as_the_interface": false, "energy_eV": {"r2SCAN": 6.41, "HSE06": 6.04}, "raises_the_upper_ends_levels_against_the_lowers_by_eV": {"r2SCAN": 0.1}}, {"relaxed_in": "r2SCAN", "place": "the interior of SiO₂", "sort": "in place of O", "height_over_the_boundary_A": 9.0, "neighbours": "2 Si at 1.79 Å", "replaces_atom": 124, "moment_muB": {"r2SCAN": 2.0}, "counts_as_the_interface": false, "energy_eV": {"r2SCAN": 2.67}}], "change_in_an_electrons_potential_energy": {"about": "In r²SCAN, with the dopant on that lowest site: the median over the other atoms in slices of 4 Å, against the deep atoms of Si.", "height_over_the_boundary_A": [-29, -26, -21, -17, -14, -11, -6, -2, 2, 6, 10, 13], "eV": [0.0, 0.0, 0.0, 0.0, 0.0, 0.0, 0.02, 0.02, -0.03, -0.04, -0.05, -0.05]}, "why_null": ["For r²SCAN's segregation energy from SiO₂, HSE06's segregation energy from SiO₂, r²SCAN's partition energy, HSE06's partition energy and the lower density's energy from SiO₂: such values for the interior of SiO₂ missed measurements by 2.5 eV or more, so the calculated energies in the oxide are given only in sites."], "structures": {"about": "Cartesian positions in Å, both relaxed in r²SCAN. The doped one has the lowest site at the interface, and began from PET-MAD's relaxed structure. Atoms count from 1.", "cell": [[7.6995, 0.0, 0.0], [0.0, 7.6995, 0.0], [0.0, 0.0, 58.3176]], "boundary_z": 37.05, "held_atoms": [81, 82, 83, 84, 85, 86, 87, 88, 89, 90, 91, 92, 93, 94, 95, 96, 109, 110, 112, 116, 117, 118, 119, 129, 134, 142, 144, 146, 157], "clean": ["Si 6.149 6.860 42.701", "Si 4.092 1.132 38.135", "Si 6.162 5.163 36.612", "Si 3.334 7.325 49.891", "Si 5.597 1.991 34.563", "Si 5.263 5.739 34.473", "Si 1.833 2.012 34.747", "Si 2.822 5.720 34.547", "Si 5.727 3.859 33.147", "Si 5.732 0.011 33.292", "Si 1.974 0.002 33.460", "Si 2.034 3.858 33.271", "Si 3.842 3.799 31.778", "Si 3.814 0.033 31.926", "Si 0.045 7.668 32.045", "Si 0.057 3.883 31.957", "Si 3.849 1.878 30.475", "Si 3.818 5.799 30.550", "Si 0.047 1.904 30.647", "Si 0.009 5.797 30.594", "Si 5.833 1.898 29.226", "Si 5.777 5.790 29.229", "Si 1.901 1.903 29.181", "Si 1.905 5.791 29.191", "Si 5.793 3.845 27.881", "Si 5.802 7.693 27.841", "Si 1.910 7.694 27.813", "Si 1.913 3.849 27.850", "Si 3.860 3.843 26.513", "Si 3.862 7.701 26.491", "Si 7.698 7.688 26.452", "Si 7.695 3.851 26.484", "Si 3.856 1.927 25.133", "Si 3.861 5.767 25.140", "Si 7.697 1.928 25.117", "Si 0.000 5.762 25.106", "Si 5.773 1.926 23.759", "Si 5.772 5.767 23.757", "Si 1.931 1.926 23.768", "Si 1.938 5.767 23.767", "Si 5.773 3.846 22.394", "Si 5.774 7.697 22.403", "Si 1.931 7.697 22.409", "Si 1.933 3.846 22.400", "Si 3.851 3.846 21.033", "Si 3.851 7.698 21.040", "Si 0.004 7.697 21.047", "Si 0.004 3.848 21.042", "Si 3.851 1.921 19.675", "Si 3.851 5.774 19.677", "Si 0.004 1.921 19.682", "Si 0.003 5.774 19.682", "Si 5.779 1.922 18.319", "Si 5.778 5.774 18.319", "Si 1.925 1.922 18.317", "Si 1.926 5.774 18.317", "Si 5.777 3.848 16.959", "Si 5.777 7.698 16.956", "Si 1.925 7.698 16.955", "Si 1.926 3.848 16.957", "Si 3.852 3.848 15.597", "Si 3.852 7.698 15.596", "Si 0.001 7.698 15.594", "Si 0.001 3.849 15.596", "Si 3.851 1.924 14.235", "Si 3.851 5.773 14.235", "Si 0.001 1.924 14.234", "Si 0.001 5.773 14.234", "Si 5.775 1.924 12.873", "Si 5.775 5.774 12.873", "Si 1.926 1.924 12.874", "Si 1.926 5.774 12.874", "Si 5.775 3.849 11.513", "Si 5.775 7.699 11.513", "Si 1.926 7.699 11.514", "Si 1.926 3.849 11.513", "Si 3.850 3.850 10.153", "Si 3.850 7.699 10.154", "Si 0.001 7.699 10.154", "Si 0.001 3.850 10.154", "Si 3.850 1.925 8.796", "Si 3.850 5.775 8.796", "Si 0.000 1.925 8.796", "Si 0.000 5.775 8.796", "Si 5.775 1.925 7.435", "Si 5.775 5.775 7.435", "Si 1.925 1.925 7.435", "Si 1.925 5.775 7.435", "H 5.775 0.771 6.500", "H 5.775 3.079 6.500", "H 5.775 6.929 6.500", "H 5.775 4.621 6.500", "H 1.925 3.079 6.500", "H 1.925 0.771 6.500", "H 1.925 4.621 6.500", "H 1.925 6.929 6.500", "Si 3.766 2.216 36.058", "Si 3.340 4.302 37.061", "Si 6.926 4.213 41.333", "Si 2.335 1.243 44.750", "Si 1.816 4.407 39.755", "Si 4.218 2.984 40.707", "Si 0.053 5.374 47.595", "Si 1.812 7.519 39.680", "Si 6.989 0.030 38.036", "Si 2.625 6.839 46.898", "Si 3.586 0.515 42.098", "Si 5.014 2.665 45.498", "Si 6.096 1.092 50.605", "Si 7.392 6.054 50.669", "Si 7.270 1.867 43.464", "Si 4.729 4.573 50.382", "Si 6.166 2.924 48.227", "Si 7.448 2.336 35.909", "Si 5.402 5.816 45.627", "H 2.227 0.059 50.742", "H 6.005 2.037 51.720", "H 0.841 5.575 51.435", "H 4.128 3.578 51.271", "O 7.110 0.464 42.672", "O 7.122 6.288 37.299", "O 4.747 7.099 41.891", "O 7.127 3.837 36.520", "O 4.017 6.370 46.234", "O 2.539 5.413 36.153", "O 2.925 7.490 48.341", "O 0.271 4.074 40.093", "O 3.469 2.308 45.194", "O 4.629 0.529 50.229", "O 2.953 0.335 43.561", "O 5.772 6.526 44.234", "O 4.810 4.898 37.526", "O 4.326 2.253 39.278", "O 7.079 7.593 51.063", "O 5.421 4.039 40.789", "O 7.002 5.681 42.003", "O 5.220 4.247 45.345", "O 2.773 3.683 40.831", "O 2.720 0.317 38.433", "O 5.402 0.180 38.307", "O 1.549 5.625 47.022", "O 6.104 5.133 51.039", "O 5.092 3.919 48.937", "O 7.682 6.012 49.077", "O 2.368 0.521 41.026", "O 3.662 5.763 50.172", "O 6.621 6.068 46.665", "O 4.331 1.952 41.946", "O 5.408 2.199 47.000", "O 0.238 0.073 39.360", "O 1.955 0.280 45.980", "O 6.022 1.935 44.482", "O 7.434 3.784 47.684", "O 2.292 3.975 38.267", "O 0.981 1.962 44.255", "O 2.066 5.969 39.906", "O 6.701 1.834 49.291", "O 7.509 1.254 37.124", "O 7.266 3.097 42.432"], "doped": ["Si 6.177 6.844 42.703", "Si 3.978 1.298 37.970", "Si 6.145 5.092 36.828", "Si 3.334 7.325 49.887", "Si 5.355 2.090 35.060", "Si 5.269 5.782 34.737", "Si 2.103 2.082 35.142", "Si 2.852 5.699 34.764", "Si 5.664 3.846 33.491", "Si 5.670 0.134 33.696", "Si 2.032 0.059 33.841", "Si 2.086 3.836 33.527", "Si 3.861 3.813 32.028", "Si 3.819 0.048 32.251", "Si 0.034 7.762 32.479", "Si 0.035 3.854 32.333", "Si 3.853 1.873 30.775", "Si 3.829 5.832 30.858", "Si 0.042 1.918 30.982", "Si -0.005 5.838 31.033", "Si 5.842 1.901 29.546", "Si 5.806 5.820 29.583", "Si 1.892 1.918 29.511", "Si 1.874 5.821 29.567", "Si 5.805 3.869 28.231", "Si 5.817 7.702 28.166", "Si 1.894 7.704 28.155", "Si 1.899 3.881 28.206", "Si 3.857 3.871 26.874", "Si 3.858 7.708 26.841", "Si 7.702 7.701 26.772", "Si 7.696 3.869 26.821", "Si 3.853 1.946 25.492", "Si 3.859 5.780 25.480", "Si 7.698 1.947 25.452", "Si 0.001 5.773 25.435", "Si 5.766 1.943 24.105", "Si 5.768 5.779 24.094", "Si 1.936 1.943 24.110", "Si 1.940 5.777 24.101", "Si 5.769 3.858 22.732", "Si 5.770 7.713 22.744", "Si 1.934 7.711 22.749", "Si 1.936 3.857 22.735", "Si 3.852 3.856 21.365", "Si 3.851 7.710 21.376", "Si 0.003 7.710 21.388", "Si 0.003 3.857 21.380", "Si 3.851 1.931 20.008", "Si 3.851 5.785 20.012", "Si 0.003 1.931 20.018", "Si 0.002 5.785 20.021", "Si 5.779 1.930 18.652", "Si 5.779 5.783 18.654", "Si 1.925 1.930 18.651", "Si 1.924 5.783 18.653", "Si 5.778 3.857 17.292", "Si 5.778 7.705 17.289", "Si 1.925 7.705 17.288", "Si 1.925 3.857 17.291", "Si 3.852 3.855 15.930", "Si 3.852 7.704 15.928", "Si 0.001 7.704 15.925", "Si 0.001 3.855 15.927", "Si 3.851 1.930 14.566", "Si 3.851 5.779 14.566", "Si 0.001 1.930 14.564", "Si 0.001 5.779 14.564", "Si 5.775 1.928 13.203", "Si 5.775 5.777 13.203", "Si 1.926 1.928 13.203", "Si 1.927 5.777 13.203", "Si 5.775 3.852 11.841", "Si 5.775 7.702 11.842", "Si 1.926 7.702 11.842", "Si 1.926 3.852 11.841", "Si 3.850 3.850 10.480", "Si 3.850 7.700 10.480", "Si 0.001 7.700 10.481", "Si 0.001 3.850 10.480", "Si 3.850 1.925 9.121", "Si 3.850 5.775 9.121", "Si 0.000 1.925 9.121", "Si 0.000 5.775 9.121", "Si 5.775 1.925 7.760", "Si 5.775 5.775 7.760", "Si 1.925 1.925 7.760", "Si 1.925 5.775 7.760", "H 5.775 0.771 6.825", "H 5.775 3.079 6.825", "H 5.775 6.929 6.825", "H 5.775 4.621 6.825", "H 1.925 3.079 6.825", "H 1.925 0.771 6.825", "H 1.925 4.621 6.825", "H 1.925 6.929 6.825", "C 3.741 2.294 36.311", "Si 3.369 3.999 37.129", "Si 6.962 4.190 41.347", "Si 2.374 1.205 44.711", "Si 1.817 4.383 39.658", "Si 4.223 3.015 40.650", "Si 0.068 5.366 47.598", "Si 1.772 7.524 39.538", "Si 6.904 0.054 38.109", "Si 2.650 6.816 46.897", "Si 3.595 0.470 42.022", "Si 5.041 2.644 45.487", "Si 6.096 1.092 50.605", "Si 7.392 6.054 50.669", "Si 7.307 1.841 43.471", "Si 4.729 4.573 50.382", "Si 6.168 2.923 48.227", "Si 7.500 2.365 36.104", "Si 5.423 5.793 45.620", "H 2.227 0.059 50.742", "H 6.005 2.037 51.720", "H 0.841 5.575 51.435", "H 4.128 3.578 51.271", "O 7.150 0.437 42.684", "O 7.019 6.230 37.585", "O 4.801 7.095 41.859", "O 7.211 3.847 36.765", "O 4.045 6.327 46.258", "O 2.573 5.157 36.301", "O 2.931 7.491 48.334", "O 0.308 4.064 40.117", "O 3.508 2.266 45.161", "O 4.629 0.529 50.229", "O 2.955 0.315 43.490", "O 5.763 6.520 44.229", "O 4.791 4.638 37.651", "O 4.316 2.283 39.217", "O 7.079 7.593 51.063", "O 5.474 4.004 40.777", "O 7.029 5.651 42.029", "O 5.247 4.226 45.324", "O 2.844 3.844 40.785", "O 2.611 0.486 38.303", "O 5.297 0.326 38.043", "O 1.568 5.608 47.036", "O 6.104 5.133 51.039", "O 5.093 3.919 48.937", "O 7.682 6.012 49.077", "O 2.407 0.344 40.930", "O 3.662 5.763 50.172", "O 6.651 6.052 46.647", "O 4.263 1.940 41.856", "O 5.416 2.196 46.999", "O 0.160 0.120 39.445", "O 2.001 0.234 45.937", "O 6.058 1.907 44.486", "O 7.443 3.778 47.692", "O 2.250 3.659 38.272", "O 1.017 1.943 44.256", "O 2.021 5.951 39.456", "O 6.701 1.834 49.291", "O 7.614 1.170 37.198", "O 7.296 3.069 42.441"]}, "notes_on_the_results": {"warnings": ["In r²SCAN the segregation energy from Si changes by +0.16 eV at the lower density, so the main value isn't a lone dopant's."]}, "run_times": ["r²SCAN relaxation in our DFT code, 31 runs (159 to 160 atoms): 99 to 460 s each on 16 vCPUs (AMD EPYC).", "search of the dopant's sites with the learned potential PET-MAD (159 atoms): 536 s on 16 vCPUs (Intel Xeon).", "r²SCAN single point in our DFT code, 21 runs (2 to 160 atoms): 4 to 274 s each on 16 vCPUs (AMD EPYC).", "r²SCAN single point in our DFT code, 5 runs (159 to 636 atoms): 110 to 585 s each on 32 vCPUs (AMD EPYC).", "HSE06 single point in our DFT code, 8 runs (159 atoms): 96 to 313 s each on 16 vCPUs (AMD EPYC, Intel Xeon).", "r²SCAN relaxation in our DFT code, 4 runs (636 atoms): 305 to 2,212 s each on 60 vCPUs (Intel Xeon).", "r²SCAN band edges of a bulk crystal in our DFT code, 2 runs (2 atoms): 4 to 5 s each on 16 vCPUs (AMD EPYC).", "HSE06 band edges of a bulk crystal in our DFT code (2 atoms): 6 s on 16 vCPUs (AMD EPYC)."]}